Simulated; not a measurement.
{"formula": "WSe2", "space_group": "P6_3/mmc", "property": "a dopant's or impurity's charge states, levels and formation energy", "of": {"defect": "Al on W's site"}, "series": ["Guests on W's site in WSe2 (P6_3/mmc)", "Al on W's site in different crystals"], "results": {"r²SCAN+rVV10": {"method": {"name": "r²SCAN+rVV10 supercell at one k-point, searched from several starting structures in PBEsol, corrected for its size, and set against HSE06's band edges, with the energies of the states that are stable or nearly so from a larger supercell of 114 atoms at four k-points", "program": "VASP 6.6.1 for the supercells and the alignment of the band edges, and our DFT code for the host's permittivities, gap in HSE06 and competing phases, with our own scripts for the search, the relaxations and the size correction", "known_error": "As it's run here, 23 levels of single acceptors were 0.20 eV from measured ones on average, or 48% of their mean depth, and mostly too deep. It gave no value for 1 more, which may be the harder ones. The tests of the method as it's run here weren't blind: the calculation, and our rules for which values count, were refined after results on those cases had been seen, though nothing was fitted to them. With earlier builds and no larger supercell, a blind test missed our pass mark on 15 acceptors, whose depths were 0.20 eV from measured ones on average (75% of the mean depth), and mostly too large. Formation energies were checked only for 8 interstitial 3d metals in Si, and were 0.43 eV (16%) from measured ones on average, and mostly too low.", "formation_energies": "They are VASP's, all raised by 0.03 eV, which is our DFT code's difference from it on single points at a charge of −1, each with its own elements. That is because VASP's PAW files here are lighter."}, "values": {"host_band_gap_in_HSE06_eV": 1.5, "stable_charges": [0, -1, -2, -3], "transition_levels": [{"charges": "0/-1", "above_valence_band_eV": 0.53, "below_conduction_band_eV": 0.97}, {"charges": "-1/-2", "above_valence_band_eV": 0.93, "below_conduction_band_eV": 0.57}, {"charges": "-2/-3", "above_valence_band_eV": 1.28, "below_conduction_band_eV": 0.22}], "formation_energy_with_fermi_level_at_valence_band_top_eV": {"+1": 3.16, "0": 3.04, "-1": 3.57, "-2": 4.5, "-3": 5.78}, "formation_energy_with_fermi_level_in_mid_gap_eV": 2.82, "growth_for_these_energies": {"favours_the_defect": "most", "chemical_potentials_from_elements_at_0_K_eV": {"Al": -2.48, "W": -1.83}, "in_equilibrium_with": ["elemental Se", "solid Al₂Se₃ from the Materials Project"]}, "unpaired_electrons": {"0": 1, "-1": null, "-2": 1, "-3": 0}, "capture_of_a_carrier": {"check_of_the_relaxation_energy": {"method": "r²SCAN+rVV10 in VASP, on its own structures, corrected for each cell's size", "in_the_first_supercell_at_one_k_point_eV": 0.07, "in_114_atoms_with_four_k_points_eV": 0.02}, "charge_before": 0, "captures": "electron", "zero_phonon_line_eV": 0.97, "relaxation_energy_eV": 0.07, "mean_phonon_energy_meV": null, "huang_rhys_factor": null, "classical_barrier_to_nonradiative_capture_eV": null, "emission_peak_if_radiative_eV": 0.9, "emission_width_at_300_K_eV": 0.14}}, "bader_charges": {"method": "Bader's partition of r²SCAN+rVV10's density in our DFT code, on VASP's structures and spins, in units of e. They are usually much smaller than formal charges.", "by_the_cell's_charge": {"0": {"guest": 2.26, "atom_that_it_replaces": 1.18, "nearest_neighbours": [{"element": "Se", "count": 6, "mean_charge": -0.82, "in_the_perfect_crystal": -0.59}]}, "−1": {"guest": 2.27, "atom_that_it_replaces": 1.18, "nearest_neighbours": [{"element": "Se", "count": 6, "mean_charge": -0.85, "in_the_perfect_crystal": -0.59}]}, "−2": {"guest": 2.28, "atom_that_it_replaces": 1.18, "nearest_neighbours": [{"element": "Se", "count": 6, "mean_charge": -0.88, "in_the_perfect_crystal": -0.59}]}, "−3": {"guest": 2.28, "atom_that_it_replaces": 1.18, "nearest_neighbours": [{"element": "Se", "count": 6, "mean_charge": -0.91, "in_the_perfect_crystal": -0.59}]}}}, "second_code": {"method": "Our DFT code repeated the stable states in r²SCAN+rVV10 as single points on VASP's structures and spins, with its own PAW files and its own energies of the elements. It then searched each for a lower electronic state, with the spin free and the atoms held. The structures, the band edges, any change in a larger supercell and any hydrogen-like estimate are taken from the first calculation, so those aren't checked.", "levels_above_valence_band": {"(0/−1)": {"VASP_eV": 0.53, "dft_eV": 0.54, "difference_as_percent_of_the_gap": 0.4}, "(−1/−2)": {"VASP_eV": 0.93, "dft_eV": 0.94, "difference_as_percent_of_the_gap": 0.8}, "(−2/−3)": {"VASP_eV": 1.28, "dft_eV": 1.3, "difference_as_percent_of_the_gap": 0.9}}, "formation_energy_from_the_elements_in_mid_gap": {"VASP_eV": 2.14, "dft_eV": 2.17, "difference_as_percent": 1.5}, "search_by_charge": {"0": "It found no state more than 0.05 eV lower.", "−1": "It found no state more than 0.05 eV lower.", "−2": "It found no state more than 0.05 eV lower.", "−3": "It found no state more than 0.05 eV lower."}}, "g0w0": {"method": "Our DFT code ran G₀W₀ from r²SCAN, without spin–orbit coupling, on the host's own cell, with a k-mesh of 5×5×2, and on the defect's closed shells, with the supercell's 54 sites and one k-point. A closed shell's quasiparticle gives the level with the atoms held, and our own code corrects that for the cell's size, taking its charge as a point. It also adds the change that treating the layers as dielectric slabs makes to r²SCAN+rVV10's level in that cell. VASP's energy of the relaxation that follows is added where an electron leaves, and subtracted where one arrives. A level that takes several electrons at once is the mean of its steps. These levels weren't converged in the cell's size or checked against measurements, and a d or f level can depend strongly on the functional from which G₀W₀ starts.", "host's_gap_eV": 1.48, "levels": {"(−2/−3)": {"r²SCAN+rVV10's_level_as_percent_of_HSE06's_gap": 85, "doubt": "Our DFT code warned of this quasiparticle, or it mixes several of r²SCAN's orbitals.", "G₀W₀'s_level_above_its_valence_band_eV": 1.44, "as_percent_of_its_gap": 97, "steps": [{"from_charge": -3, "to_charge": -2, "G₀W₀'s_level_with_the_atoms_held_eV": 1.53, "r²SCAN+rVV10's_relaxation_energy_eV": 0.05, "change_in_a_larger_supercell_eV": -0.14}]}}}}, "HSE06": {"method": {"name": "HSE06 supercell at one k-point, with the atoms relaxed from where r²SCAN+rVV10 left them after a search in PBEsol, and corrected for its size, with r²SCAN+rVV10's changes of energy in a larger supercell of 114 atoms at four k-points", "program": "Our DFT code, after the semilocal runs in VASP 6.6.1, with our own scripts for the search, the relaxations and the size correction", "known_error": "As it's run here, 22 levels of single acceptors were 0.12 eV from measured ones on average, or 29% of their mean depth. It gave no value for 2 more, which may be the harder ones. The tests of the method as it's run here weren't blind: the calculation, and our rules for which values count, were refined after results on those cases had been seen, though nothing was fitted to them."}, "values": {"host_band_gap_eV": 1.51, "stable_charges": [0, -1, -2, -3], "transition_levels": [{"charges": "0/-1", "above_valence_band_eV": 0.48, "below_conduction_band_eV": 1.04}, {"charges": "-1/-2", "above_valence_band_eV": 0.87, "below_conduction_band_eV": 0.65}, {"charges": "-2/-3", "above_valence_band_eV": 1.25, "below_conduction_band_eV": 0.27}], "capture_of_a_carrier": {"check_of_the_relaxation_energy": {"method": "r²SCAN+rVV10 in VASP, on its own structures, corrected for each cell's size", "in_the_first_supercell_at_one_k_point_eV": 0.07, "in_114_atoms_with_four_k_points_eV": 0.02}, "charge_before": 0, "captures": "electron", "zero_phonon_line_eV": 1.04, "relaxation_energy_eV": 0.05, "mean_phonon_energy_meV": null, "huang_rhys_factor": null, "classical_barrier_to_nonradiative_capture_eV": null, "emission_peak_if_radiative_eV": 0.98, "emission_width_at_300_K_eV": 0.12}}}, "DD-RSH-CAM": {"method": {"name": "DD-RSH-CAM supercell at one k-point, with the atoms relaxed from where r²SCAN+rVV10 left them after a search in PBEsol, and corrected for its size, with r²SCAN+rVV10's changes of energy in a larger supercell of 114 atoms at four k-points", "program": "Our DFT code, after the semilocal runs in VASP 6.6.1, with our own scripts for the search, the relaxations and the size correction", "known_error": "As it's run here, 20 levels of single acceptors were 0.53 eV from measured ones on average, or 122% of their mean depth, and mostly too deep. We count that as a miss. It gave no value for 4 more, which may be the harder ones. The tests of the method as it's run here weren't blind: the calculation, and our rules for which values count, were refined after results on those cases had been seen, though nothing was fitted to them."}, "values": {"host_band_gap_eV": 1.51, "stable_charges": [0, -1, -2, -3], "transition_levels": [{"charges": "0/-1", "above_valence_band_eV": 0.5, "below_conduction_band_eV": 1.01}, {"charges": "-1/-2", "above_valence_band_eV": 0.9, "below_conduction_band_eV": 0.61}, {"charges": "-2/-3", "above_valence_band_eV": 1.26, "below_conduction_band_eV": 0.25}], "capture_of_a_carrier": {"check_of_the_relaxation_energy": {"method": "r²SCAN+rVV10 in VASP, on its own structures, corrected for each cell's size", "in_the_first_supercell_at_one_k_point_eV": 0.07, "in_114_atoms_with_four_k_points_eV": 0.02}, "charge_before": 0, "captures": "electron", "zero_phonon_line_eV": 1.01, "relaxation_energy_eV": 0.06, "mean_phonon_energy_meV": null, "huang_rhys_factor": null, "classical_barrier_to_nonradiative_capture_eV": null, "emission_peak_if_radiative_eV": 0.96, "emission_width_at_300_K_eV": 0.13}}}}, "agreement": "The functionals r²SCAN+rVV10, HSE06 and DD-RSH-CAM agree that this defect can turn negative (an acceptor level), and that it is stable at a charge of 0, −1, −2 and −3. A level counts here however deep it is, and needn't dope the crystal. Of the levels that can be compared, (−1/−2) differs most: r²SCAN+rVV10, HSE06 and DD-RSH-CAM put it 62%, 58% and 60% of the way up their gaps, and differ by 4% of the gap. These results aren't independent: the hybrids start from r²SCAN+rVV10's structures and spins, or from each other's, and try no other charge, and r²SCAN+rVV10 takes HSE06's band edges.", "formation_energy_from_the_elements_in_mid_gap": {"about": "The guest comes from its element at 0 K, and any atom that it replaces returns to its own, so no compound limits their chemical potentials. The Fermi level is in the middle of HSE06's gap, and each method has its own lowest charge there. The elements have r²SCAN's structures and magnetic orders in each method, but for weak moments and moves worth under 0.05 eV, and any change that r²SCAN found in a larger supercell is added in each. Unless it's noted otherwise, the r²SCAN and rev-vdW-DF2 values are VASP's, shifted by our DFT code's difference from it on single points in r²SCAN. The HSE06 value comes from the same code and supercells as its levels, with no dispersion forces. The rev-vdW-DF2 value comes from single points in VASP on r²SCAN's structures and spins, at each charge within 0.5 eV of the lowest in r²SCAN. HSE06's and rev-vdW-DF2's formation energies haven't been checked against measurements. HSE06's value rests on elemental W, and a hybrid is poorly suited to a metal with partly filled d bands.", "r²SCAN+rVV10": {"program": "VASP, shifted towards our DFT code", "charge": -1, "energy_eV": 2.17}, "HSE06": {"program": "our DFT code", "charge": -1, "energy_eV": 2.26, "by_charge_with_fermi_level_at_valence_band_top_eV": {"0": 2.54, "−1": 3.02, "−2": 3.88, "−3": 5.13}}, "rev-vdW-DF2": {"program": "VASP, shifted towards our DFT code", "charge": -1, "energy_eV": 2.19}, "agreement": {"on_the_sign": "they agree", "spread_eV": 0.09, "spread_as_percent_of_the_mean_size": 4}}, "explaining_quantities": {"about": "These are for the first supercell, and the charges that came out stable, except those whose energy is only an estimate. Each functional relaxes from the last one's structure, and stops once it's predicted to gain under 8 meV more (16 in r²SCAN, after its first step), so distances may be a few hundredths of an Å off its own minimum, or still the last one's. One k-point can split bonds that should be equal, by as much as 6% for a soft centre in a narrow gap, and so a splitting of that size doesn't show a real distortion. A guest's move off its site may be false too. Orbitals are Kohn–Sham ones at the supercell's one k-point, which misses the band edges, and count from that functional's own valence-band top with no correction for the cell's charge, so they aren't transition levels. The nearest atoms needn't all be bonded.", "host_band_edges_on_r²SCAN+rVV10's_structure_with_the_mean_potentials_aligned": {"r²SCAN+rVV10": {"valence_band_top_eV": 0.0, "conduction_band_bottom_eV": 1.12}, "HSE06": {"valence_band_top_eV": -0.2, "conduction_band_bottom_eV": 1.3}}, "host_static_permittivity_in_r²SCAN_principal_values": [6.3, 14.6, 14.6], "r²SCAN+rVV10": {"moments_and_shares": "within VASP's atomic spheres", "nearest_atoms_of_the_replaced_atom_Å": {"Se": [2.52, 2.52, 2.53, 2.53, 2.53, 2.53]}, "by_charge": {"0": {"no_atom_moved_in_this_functional": true, "nearest_atoms_Å": {"Se": [2.53, 2.53, 2.54, 2.54, 2.55, 2.56]}, "guest_off_its_site_Å": 0.06, "largest_move_of_a_host_atom_Å": 0.16, "the_cell's_moment_μB": 1, "moment_on_the_guest_μB": 0.0, "highest_filled_orbital": {"eV": -0.1, "percent_on_the_guest": 0}, "lowest_empty_orbital": {"eV": 0.22, "percent_on_the_guest": 0}}, "-1": {"is_settled": false, "no_atom_moved_in_this_functional": true, "nearest_atoms_Å": {"Se": [2.52, 2.53, 2.53, 2.53, 2.54, 2.54]}, "guest_off_its_site_Å": 0.05, "largest_move_of_a_host_atom_Å": 0.13, "the_cell's_moment_μB": 2, "moment_on_the_guest_μB": 0.0, "highest_filled_orbital": {"eV": 0.3, "percent_on_the_guest": 0}, "lowest_empty_orbital": {"eV": 0.66, "percent_on_the_guest": 0}}, "-2": {"no_atom_moved_in_this_functional": true, "nearest_atoms_Å": {"Se": [2.5, 2.51, 2.52, 2.52, 2.54, 2.55]}, "guest_off_its_site_Å": 0.05, "largest_move_of_a_host_atom_Å": 0.12, "the_cell's_moment_μB": 1, "moment_on_the_guest_μB": 0.0, "highest_filled_orbital": {"eV": 0.73, "percent_on_the_guest": 0}, "lowest_empty_orbital": {"eV": 1.02, "percent_on_the_guest": 0}}, "-3": {"no_atom_moved_in_this_functional": true, "nearest_atoms_Å": {"Se": [2.51, 2.51, 2.51, 2.52, 2.52, 2.52]}, "guest_off_its_site_Å": 0.04, "largest_move_of_a_host_atom_Å": 0.11, "the_cell's_moment_μB": 0, "highest_filled_orbital": {"eV": 1.01, "percent_on_the_guest": 0}, "lowest_empty_orbital": {"eV": 1.47, "percent_on_the_guest": 0}}}}, "HSE06": {"moments_and_shares": "Hirshfeld's and Voronoi's, in our DFT code", "nearest_atoms_of_the_replaced_atom_Å": {"Se": [2.52, 2.52, 2.52, 2.52, 2.52, 2.52]}, "by_charge": {"0": {"nearest_atoms_Å": {"Se": [2.52, 2.52, 2.53, 2.53, 2.54, 2.55]}, "guest_off_its_site_Å": 0.05, "largest_move_of_a_host_atom_Å": 0.15, "the_cell's_moment_μB": 1, "moment_on_the_guest_μB": 0.03, "highest_filled_orbital": {"eV": -0.21, "percent_on_the_guest": 3}, "lowest_empty_orbital": {"eV": 0.61, "percent_on_the_guest": 3}}, "-1": {"no_atom_moved_in_this_functional": true, "nearest_atoms_Å": {"Se": [2.52, 2.52, 2.52, 2.52, 2.53, 2.53]}, "guest_off_its_site_Å": 0.05, "largest_move_of_a_host_atom_Å": 0.13, "the_cell's_moment_μB": 2, "moment_on_the_guest_μB": 0.05, "highest_filled_orbital": {"eV": 0.27, "percent_on_the_guest": 3}, "lowest_empty_orbital": {"eV": 1.04, "percent_on_the_guest": 3}}, "-2": {"nearest_atoms_Å": {"Se": [2.49, 2.49, 2.51, 2.51, 2.53, 2.54]}, "guest_off_its_site_Å": 0.05, "largest_move_of_a_host_atom_Å": 0.12, "the_cell's_moment_μB": 1, "moment_on_the_guest_μB": 0.02, "highest_filled_orbital": {"eV": 0.74, "percent_on_the_guest": 3}, "lowest_empty_orbital": {"eV": 1.47, "percent_on_the_guest": 3}}, "-3": {"nearest_atoms_Å": {"Se": [2.5, 2.5, 2.51, 2.51, 2.51, 2.51]}, "guest_off_its_site_Å": 0.03, "largest_move_of_a_host_atom_Å": 0.1, "the_cell's_moment_μB": 0, "highest_filled_orbital": {"eV": 1.12, "percent_on_the_guest": 3}, "lowest_empty_orbital": {"eV": 1.86, "percent_on_the_guest": 0}}}}, "DD-RSH-CAM": {"moments_and_shares": "Hirshfeld's and Voronoi's, in our DFT code", "nearest_atoms_of_the_replaced_atom_Å": {"Se": [2.52, 2.52, 2.52, 2.52, 2.52, 2.52]}, "by_charge": {"0": {"nearest_atoms_Å": {"Se": [2.52, 2.52, 2.53, 2.53, 2.55, 2.55]}, "guest_off_its_site_Å": 0.06, "largest_move_of_a_host_atom_Å": 0.16, "the_cell's_moment_μB": 1, "moment_on_the_guest_μB": 0.03, "highest_filled_orbital": {"eV": -0.17, "percent_on_the_guest": 3}, "lowest_empty_orbital": {"eV": 0.62, "percent_on_the_guest": 3}}, "-1": {"no_atom_moved_in_this_functional": true, "nearest_atoms_Å": {"Se": [2.52, 2.52, 2.52, 2.52, 2.53, 2.53]}, "guest_off_its_site_Å": 0.05, "largest_move_of_a_host_atom_Å": 0.13, "the_cell's_moment_μB": 2, "moment_on_the_guest_μB": 0.05, "highest_filled_orbital": {"eV": 0.28, "percent_on_the_guest": 3}, "lowest_empty_orbital": {"eV": 1.05, "percent_on_the_guest": 3}}, "-2": {"nearest_atoms_Å": {"Se": [2.49, 2.5, 2.51, 2.51, 2.54, 2.54]}, "guest_off_its_site_Å": 0.05, "largest_move_of_a_host_atom_Å": 0.12, "the_cell's_moment_μB": 1, "moment_on_the_guest_μB": 0.02, "highest_filled_orbital": {"eV": 0.73, "percent_on_the_guest": 3}, "lowest_empty_orbital": {"eV": 1.45, "percent_on_the_guest": 3}}, "-3": {"nearest_atoms_Å": {"Se": [2.5, 2.5, 2.51, 2.51, 2.51, 2.51]}, "guest_off_its_site_Å": 0.03, "largest_move_of_a_host_atom_Å": 0.1, "the_cell's_moment_μB": 0, "highest_filled_orbital": {"eV": 1.07, "percent_on_the_guest": 3}, "lowest_empty_orbital": {"eV": 1.88, "percent_on_the_guest": 0}}}}}, "structure": {"host": {"relaxed_in": "r²SCAN+rVV10", "relaxed_by": "our DFT code", "cell": {"a": 3.3, "c": 13.151}, "sites": [["W", "2c", "1/3", "2/3", 0.25], ["Se", "4f", "1/3", "2/3", 0.6234]], "starting_structure": "a measured one from the Crystallography Open Database"}, "defect_in_r²SCAN+rVV10": {"supercell_vectors_Å": [[9.9, 0.0, 0.0], [4.95, 8.574, 0.0], [0.0, 0.0, 13.151]], "the_16_nearest_atoms_from_the_guest_by_charge_Å": {"0": [["Se", -0.06, 1.94, 1.62], ["Se", -0.06, 1.94, -1.63], ["Se", 1.65, -1.04, 1.62], ["Se", 1.65, -1.03, -1.63], ["Se", -1.71, -1.0, 1.61], ["Se", -1.71, -1.0, -1.62], ["W", 1.63, 2.93, 0.0], ["W", 3.35, -0.06, 0.0], ["W", -3.43, -0.04, 0.0], ["W", -1.75, 2.97, 0.0], ["W", -1.75, -2.97, 0.0], ["W", 1.71, -3.01, 0.0], ["Se", 3.24, 1.87, 1.64], ["Se", 3.24, 1.87, -1.64], ["Se", -3.32, 1.87, 1.65], ["Se", -3.32, 1.88, -1.66]], "-1, not settled": [["Se", -0.04, 1.93, 1.63], ["Se", -0.04, 1.93, -1.63], ["Se", 1.66, -1.01, 1.62], ["Se", 1.65, -1.01, -1.62], ["Se", -1.69, -0.99, 1.61], ["Se", -1.69, -0.99, -1.61], ["W", 1.63, 2.95, 0.0], ["W", 3.38, -0.08, 0.0], ["W", -1.72, 2.94, 0.0], ["W", 1.68, -2.97, 0.0], ["W", -3.43, -0.05, 0.0], ["W", -1.74, -2.97, 0.0], ["Se", 3.24, 1.86, 1.63], ["Se", 3.24, 1.86, -1.63], ["Se", -3.32, 1.88, 1.64], ["Se", -3.32, 1.88, -1.65]], "-2": [["Se", -0.05, 1.91, 1.62], ["Se", -0.05, 1.91, -1.62], ["Se", 1.64, -1.01, 1.62], ["Se", 1.64, -1.01, -1.62], ["Se", -1.7, -0.99, 1.61], ["Se", -1.7, -0.99, -1.61], ["W", 1.64, 2.9, 0.0], ["W", 3.34, -0.02, 0.0], ["W", -1.72, 2.92, 0.0], ["W", 1.71, -2.96, 0.0], ["W", -3.43, -0.02, 0.0], ["W", -1.76, -2.97, 0.0], ["Se", 3.26, 1.89, 1.65], ["Se", 3.26, 1.89, -1.66], ["Se", -0.02, -3.82, 1.64], ["Se", -0.02, -3.82, -1.64]], "-3": [["Se", -0.03, 1.91, 1.62], ["Se", 1.64, -0.99, -1.62], ["Se", -0.03, 1.92, -1.62], ["Se", 1.65, -0.99, 1.62], ["Se", -1.67, -0.98, 1.61], ["Se", -1.67, -0.98, -1.61], ["W", 1.64, 2.94, 0.0], ["W", -1.69, 2.91, 0.0], ["W", 3.38, -0.07, 0.0], ["W", 1.68, -2.94, 0.0], ["W", -3.43, -0.03, 0.0], ["W", -1.72, -2.97, 0.0], ["Se", 3.26, 1.87, 1.64], ["Se", 3.26, 1.87, -1.64], ["Se", -3.31, 1.89, 1.65], ["Se", -3.32, 1.89, -1.65]]}}}, "notes": {"on all the methods": ["Charges from +1 to −3 were calculated, in a supercell of 54 atoms whose images lie 9.9 Å apart. There, at one mean-value k-point, away from Γ, VASP relaxed 40 defect structures with PBEsol, and then, with r²SCAN+rVV10, the best at each charge that the defect held. A relaxation stops, often at its first step in the second functional, once it is predicted to gain under 4 meV more in the first or 8 meV in the second (16 after its first step), and that gain is counted. One that runs out of steps may have up to 50 meV left. The size correction (after Kumagai and Oba) uses a static permittivity of 6.4 to 14.6 by axis. That correction takes the crystal as uniform, and served for the search's comparisons of sites, structures and spins in PBEsol and r²SCAN+rVV10, and for relaxation energies. For the formation energies and levels it was then replaced, in each functional and supercell, by a like correction for a Gaussian charge in a stack of dielectric slabs, one for each layer, with 0.7 Å of vacuum between them and the same overall permittivities. That includes a dipole across the nearest gap between layers, whose size was matched to the far atoms' potentials. None of the tests against measurements used the slabs. Of the structures in PBEsol, 20 began from random distortions, at charges of +1, 0, −1, −2 and −3. Where PBEsol left other forms near the best there, the lowest few were relaxed in r²SCAN+rVV10 too. That stage found no clearly lower state that is counted.", "This Al has its usual valence at a charge of −1, so at −3 the last electrons may be trapped on the host's atoms beside it.", "Only the nearest neighbours are listed, so longer bonds may be left out.", "Every value leaves out spin–orbit coupling, which in r²SCAN+rVV10 narrows the host's gap by 0.08 eV (7%).", "The host was relaxed with its symmetry kept. On a coarser k-mesh that both codes took, VASP's gap with the supercell's PAW files differs from our DFT code's in HSE06 by +0.019 eV (+1.3%), and in DD-RSH-CAM by +0.040 eV (+2.7%).", "DD-RSH-CAM's share of exact exchange comes from the electronic permittivity in r²SCAN, and wasn't made self-consistent. Fitted to the screening in the random-phase approximation on r²SCAN's bands, its inverse range is 1.36 Å⁻¹.", "The search can still miss a lower structure. In 91 settled defects of a random sample, twelve further random starting structures at each charge that they held lowered the least energy at some Fermi level by over 0.1 eV in 11, in r²SCAN's first supercell. The median of those falls was 0.4 eV (17% of the gap), and the largest 1.9 eV. Counting unstable charges too, 27 of 424 states fell by over 0.1 eV. This record's values include no such further random structures.", "To scale any error here, 0.1 eV is 6.7% of this crystal's gap in HSE06. The tests and other runs of ours that the methods' notes cite mostly used earlier builds of the programs."], "on r²SCAN+rVV10": ["Aligned by the mean electrostatic potential, HSE06's valence-band top lies 0.20 eV below r²SCAN+rVV10's, and its conduction-band bottom 0.18 eV above r²SCAN+rVV10's, whose gap is 1.12 eV with the supercell's settings. Unless it is said below, a deep level stays put while those edges move, so its depth changes by that edge's shift.", "With r²SCAN+rVV10, VASP also relaxed the states that are stable or nearly so in a larger supercell, of 114 atoms whose images lie 14.4 Å apart, and corrected them likewise. That changed their energies by +0.29 eV at +1, +0.05 eV at 0, +0.07 eV at −1, +0.01 eV at −2 and −0.13 eV at −3. In that cell they and the perfect crystal were last relaxed with four k-points in place of one, which by itself changed their energies by up to 0.02 eV. The results include those changes, while the structures and the relaxation that follows a capture are the first cell's. Any other charge takes the change of the nearest one that was repeated. Counting from the valence-band top, the first cell alone gave (+1/0) at 0.12 eV; (0/−1) at 0.52 eV; (−1/−2) at 0.99 eV; (−2/−3) at 1.43 eV. A still larger cell might move (−2/−3) by up to as much again, either way.", "No positive state was found to be stable in the gap (though the crossing (+1/0) lies only 0.12 eV inside the valence band).", "At a charge of −1, with two unpaired electrons and 85% of the atoms' spin on six W, it has 6 Se at 2.53 Å, where W had 6 Se at 2.53 Å. At a charge of 0, with one unpaired electron and 64% of the atoms' spin on two W, it has 6 Se at 2.53 to 2.56 Å, where W had 6 Se at 2.53 Å. At a charge of −2, with one unpaired electron and 69% of the atoms' spin on three W, it has 6 Se at 2.50 to 2.55 Å, where W had 6 Se at 2.53 Å. At a charge of −3, it has 6 Se at 2.51 Å, where W had 6 Se at 2.53 Å.", "At a charge of 0 the defect can capture an electron from the conduction-band bottom, which frees 0.97 eV. The atoms then move, by 1.4 amu^½ Å in mass-weighted distance, and give 0.07 eV to phonons, so the emission peaks at 0.90 eV. They relax too little within the cell for the phonons' energy to be told from noise, but by a classical estimate the band is 0.14 eV wide at half its height at 300 K. As it came, that energy is 19 meV, for a Huang–Rhys factor of 3.5, which is only for information. The two states' parabolas cross 3.0 eV up, which is the classical barrier to capture without light. Any error in HSE06's gap passes into these energies. With so little relaxation the barrier can't be told from noise either. In our tests of an earlier version of this method in GaN, emission peaks were 0.15 to 0.9 eV too low, or 4 to 26% of its gap.", "Each layer's mean position in its plane was held, since in a supercell one defect can make whole layers slide, as it couldn't in a large crystal. The spin isn't settled, since in the first supercell, with no unpaired electrons the charge of −1 lies only about 0.04 eV higher than with two. That near the conduction-band bottom, and at so high a charge, (−2/−3) may not lie in the gap at all, given the error of the correction for the cell's size.", "These further numbers aren't settled. At a charge of −2 the search for a trapped hole found one that is bound by 1.12 eV, but only 20% of it lies on its leading atom. The distortion that traps the hole costs 0.10 eV, so that its light would peak at 0.28 eV.", "The chemical potentials rest on energies at 0 K in r²SCAN+rVV10, by our DFT code, of the elements, the host and any competing phases, each relaxed within its symmetry and searched for lower magnetic states in small cells. Those phases were picked from lists of known and predicted crystals by earlier calculations and learned potentials' estimates, so one may have been missed. Unmeasured cells that seem to be only the host with a little of the guest weren't counted."], "on HSE06": ["Our DFT code then relaxed the perfect cell and six of the defect's structures in HSE06, on the same lattice but without dispersion forces. The perfect cell's atoms moved by up to 0.01 Å, which gained 0.03 eV, and the defect's structures were given the same moves beforehand. The valence-band top and the gap of 1.51 eV are HSE06's by our DFT code for the crystal's own cell, whose atoms were relaxed likewise, but on a k-mesh and with its symmetry kept. That widened the gap by 0.01 eV.", "At each structure's end our DFT code searched for a lower electronic state, with the net spin free. The atoms were held in that search, so it can miss a state that is lower only once they have moved. For the states that count it found none more than 0.03 eV lower.", "With r²SCAN+rVV10, VASP also relaxed the states that are stable or nearly so in a larger supercell, of 114 atoms whose images lie 14.4 Å apart, and corrected them likewise. That changed their energies by +0.29 eV at +1, +0.05 eV at 0, +0.07 eV at −1, +0.01 eV at −2 and −0.13 eV at −3. In that cell they and the perfect crystal were last relaxed with four k-points in place of one, which by itself changed their energies by up to 0.02 eV. HSE06 wasn't run in that cell, and its energies at those charges are given the same changes. A still larger cell might move a level by up to as much again, either way. Any other charge takes the change of the nearest one that was repeated.", "As the Fermi level rises through the gap, the defect's charge goes from 0 to −1, then −2, then −3. (0/−1) lies 0.48 eV above the valence-band top and 1.04 eV below the conduction-band bottom. (−1/−2) lies 0.87 eV above the valence-band top and 0.65 eV below the conduction-band bottom. (−2/−3) lies 1.25 eV above the valence-band top and 0.27 eV below the conduction-band bottom. No positive state was found to be stable in the gap (though the crossing (+1/0) lies only 0.19 eV inside the valence band).", "Counting from the valence-band top, the study from r²SCAN+rVV10's energies, in HSE06's gap of 1.50 eV on r²SCAN's structure, has (0/−1) at 0.53 eV; (−1/−2) at 0.93 eV; (−2/−3) at 1.28 eV.", "At a charge of −1, with two unpaired electrons and 65% of the atoms' spin on five W, it has 6 Se at 2.52 Å, where W had 6 Se at 2.52 Å. At a charge of 0, with one unpaired electron and 82% of the atoms' spin on six W, it has 6 Se at 2.52 to 2.55 Å, where W had 6 Se at 2.52 Å. At a charge of −2, with one unpaired electron and 53% of the atoms' spin on two W, it has 6 Se at 2.49 to 2.54 Å, where W had 6 Se at 2.52 Å. At a charge of −3, it has 6 Se at 2.51 Å, where W had 6 Se at 2.52 Å.", "The defect's own relaxation in HSE06 gained 0.01 eV at +1, 0.01 eV at 0, 0.00 eV at −1, 0.01 eV at −2 and 0.01 eV at −3.", "At a charge of 0 the defect can capture an electron from the conduction-band bottom, which frees 1.04 eV. The atoms then move, by 1.3 amu^½ Å in mass-weighted distance, and give 0.05 eV to phonons, so the emission peaks at 0.98 eV. They relax too little within the cell for the phonons' energy to be told from noise, but by a classical estimate the band is 0.12 eV wide at half its height at 300 K. As it came, that energy is 18 meV, for a Huang–Rhys factor of 3.0, which is only for information. The two states' parabolas cross 4.5 eV up, which is the classical barrier to capture without light. Any error in HSE06's gap passes into these energies. With so little relaxation the barrier can't be told from noise either. This hybrid's light, as it's calculated here, wasn't checked against measurement.", "Each layer's mean position in its plane was held, since in a supercell one defect can make whole layers slide, as it couldn't in a large crystal. That near the conduction-band bottom, and at so high a charge, (−2/−3) may not lie in the gap at all, given the error of the correction for the cell's size."], "on DD-RSH-CAM": ["Our DFT code then relaxed the perfect cell and six of the defect's structures in DD-RSH-CAM, on the same lattice but without dispersion forces. The perfect cell's atoms moved by up to 0.01 Å, which gained 0.02 eV, and the defect's structures were given the same moves beforehand. The valence-band top and the gap of 1.51 eV are DD-RSH-CAM's by our DFT code for the crystal's own cell, whose atoms were relaxed likewise, but on a k-mesh and with its symmetry kept. That widened the gap by 0.01 eV. DD-RSH-CAM's share of exact exchange falls from 100% at short range to 8% at long range, which is the inverse of the crystal's electronic permittivity, and is half way between at 0.4 Å. Where a band edge is made of d levels whose shell isn't full, DD-RSH-CAM's gap can be far too wide: by 1 to 3 eV in the monoxides from MnO to NiO (Liu et al., 2020, J. Phys.: Condens. Matter 32, 015502). In our tests it is 0.7 eV too wide in TiO₂, whose shell is empty, and in LiCoO₂, whose cobalt has no moment, it is 6.5 eV where HSE06 gives 4.2.", "At each structure's end our DFT code searched for a lower electronic state, with the net spin free. The atoms were held in that search, so it can miss a state that is lower only once they have moved. For the states that count it found none more than 0.03 eV lower.", "With r²SCAN+rVV10, VASP also relaxed the states that are stable or nearly so in a larger supercell, of 114 atoms whose images lie 14.4 Å apart, and corrected them likewise. That changed their energies by +0.29 eV at +1, +0.05 eV at 0, +0.07 eV at −1, +0.01 eV at −2 and −0.13 eV at −3. In that cell they and the perfect crystal were last relaxed with four k-points in place of one, which by itself changed their energies by up to 0.02 eV. DD-RSH-CAM wasn't run in that cell, and its energies at those charges are given the same changes. A still larger cell might move a level by up to as much again, either way. Any other charge takes the change of the nearest one that was repeated.", "As the Fermi level rises through the gap, the defect's charge goes from 0 to −1, then −2, then −3. (0/−1) lies 0.50 eV above the valence-band top and 1.01 eV below the conduction-band bottom. (−1/−2) lies 0.90 eV above the valence-band top and 0.61 eV below the conduction-band bottom. (−2/−3) lies 1.26 eV above the valence-band top and 0.25 eV below the conduction-band bottom. No positive state was found to be stable in the gap (though the crossing (+1/0) lies only 0.16 eV inside the valence band).", "Counting from the valence-band top, the study from r²SCAN+rVV10's energies, in HSE06's gap of 1.5 eV, has (0/−1) at 0.53 eV; (−1/−2) at 0.93 eV; (−2/−3) at 1.28 eV. That puts (0/−1) 0.97 eV, (−1/−2) 0.57 eV and (−2/−3) 0.22 eV below HSE06's conduction-band bottom.", "At a charge of −1, with two unpaired electrons and 66% of the atoms' spin on five W, it has 6 Se at 2.52 Å, where W had 6 Se at 2.52 Å. At a charge of 0, with one unpaired electron and 81% of the atoms' spin on six W, it has 6 Se at 2.52 to 2.55 Å, where W had 6 Se at 2.52 Å. At a charge of −2, with one unpaired electron and 52% of the atoms' spin on two W, it has 6 Se at 2.49 to 2.54 Å, where W had 6 Se at 2.52 Å. At a charge of −3, it has 6 Se at 2.51 Å, where W had 6 Se at 2.52 Å.", "The defect's own relaxation in DD-RSH-CAM gained 0.01 eV at +1, 0.01 eV at 0, 0.00 eV at −1, 0.01 eV at −2 and 0.01 eV at −3.", "At a charge of 0 the defect can capture an electron from the conduction-band bottom, which frees 1.01 eV. The atoms then move, by 1.3 amu^½ Å in mass-weighted distance, and give 0.06 eV to phonons, so the emission peaks at 0.96 eV. They relax too little within the cell for the phonons' energy to be told from noise, but by a classical estimate the band is 0.13 eV wide at half its height at 300 K. As it came, that energy is 18 meV, for a Huang–Rhys factor of 3.2, which is only for information. The two states' parabolas cross 4.0 eV up, which is the classical barrier to capture without light. Any error in DD-RSH-CAM's gap passes into these energies. With so little relaxation the barrier can't be told from noise either. This hybrid's light, as it's calculated here, wasn't checked against measurement.", "Each layer's mean position in its plane was held, since in a supercell one defect can make whole layers slide, as it couldn't in a large crystal. That near the conduction-band bottom, and at so high a charge, (−2/−3) may not lie in the gap at all, given the error of the correction for the cell's size."]}, "run_times": ["HSE06 single point, with a search for lower states, in our DFT code, 2 runs (54 atoms): 357 to 596 s each on 8 vCPUs (AMD EPYC).", "HSE06 relaxation, with a search for lower states, in our DFT code, 7 runs (54 atoms): 189 to 1,409 s each on 8 vCPUs (AMD EPYC, Intel Xeon).", "HSE06 band edges of the host in our DFT code (6 atoms): 7 s on 16 vCPUs (AMD EPYC).", "HSE06 relaxation of the host's own cell in our DFT code (6 atoms): 26 s on 8 vCPUs (Intel Xeon).", "HSE06 band edges of the host in our DFT code (6 atoms): 41 s on 8 vCPUs (Intel Xeon).", "DD-RSH-CAM single point, with a search for lower states, in our DFT code, 2 runs (54 atoms): 398 to 725 s each on 8 vCPUs (AMD EPYC).", "DD-RSH-CAM relaxation, with a search for lower states, in our DFT code, 7 runs (54 atoms): 185 to 3,827 s each on 8 vCPUs (AMD EPYC, Intel Xeon).", "DD-RSH-CAM band edges of the host in our DFT code (6 atoms): 7 s on 16 vCPUs (AMD EPYC).", "DD-RSH-CAM relaxation of the host's own cell in our DFT code (6 atoms): 17 s on 8 vCPUs (Intel Xeon).", "DD-RSH-CAM band edges of the host in our DFT code (6 atoms): 17 s on 8 vCPUs (AMD EPYC).", "HSE06 single point of a reference in our DFT code, 2 runs (1 atoms): 9 to 14 s each on 8 vCPUs (AMD EPYC).", "r²SCAN+rVV10 single point, with a search for lower states, in our DFT code, 5 runs (54 atoms): 93 to 296 s each on 8 vCPUs (AMD EPYC, Intel Xeon).", "r²SCAN+rVV10 single point of a reference in our DFT code, 2 runs (1 atoms): 2 to 3 s each on 8 vCPUs (AMD EPYC).", "G₀W₀ of the host in our DFT code (6 atoms): 12 s on 16 vCPUs (AMD EPYC).", "G₀W₀ of a doped supercell in our DFT code (54 atoms): 61 s on 16 vCPUs (AMD EPYC)."]}